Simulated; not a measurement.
{"formula": "Ni6OF11", "space_group": "Pm", "property": "magnetic ground state among collinear orders", "method": {"name": "r²SCAN+U (U = 2.4 eV on Ni)", "program": "dft", "known_error": "On oxides and halides with a U in our tests, it told rightly whether a magnet has a net moment or is an antiferromagnet in 158 of 184, missed measured ordered moments by 0.3 μB on average, and gave an order to 10 of 11 that really have none. Its competing phases and elements may have used any of our builds. Put on one zero, their energies agreed within 0.13 meV per atom in nine of ten, but about one magnetic run in fifty ended in another state."}, "notes": ["The moments are spins alone, and a site's is that within a sphere whose radius is about 0.4 of its atom's shortest bond.", "A label such as Ni1 counts that element's sites, in the structure's order.", "In our tests on five chlorides and bromides, the gap in r²SCAN with a U was up to 1.5 eV too narrow. We have tested no fluoride, whose gap may be several eV too narrow."], "caution": "Some of these results are doubtful; see the notes after them.", "structure": {"cell": {"a": 4.659, "b": 3.063, "c": 13.976, "beta": 90.55}, "sites": [["Ni", "1a", 0, 0, 0], ["Ni", "1a", 0.0087, 0, 0.3358], ["Ni", "1a", 0.0186, 0, 0.6703], ["Ni", "1b", 0.5046, 0.5, 0.1687], ["Ni", "1b", 0.514, 0.5, 0.503], ["Ni", "1b", 0.5283, 0.5, 0.841], ["O", "1a", 0.7118, 0, 0.9025], ["F", "1a", 0.3082, 0, 0.1013], ["F", "1a", 0.3148, 0, 0.4369], ["F", "1a", 0.3184, 0, 0.7728], ["F", "1a", 0.7007, 0, 0.2353], ["F", "1a", 0.7143, 0, 0.5685], ["F", "1b", 0.2023, 0.5, 0.2691], ["F", "1b", 0.2111, 0.5, 0.9385], ["F", "1b", 0.2148, 0.5, 0.6045], ["F", "1b", 0.8126, 0.5, 0.0699], ["F", "1b", 0.8139, 0.5, 0.4017], ["F", "1b", 0.8182, 0.5, 0.7352]], "relaxed_in": "r²SCAN+U (U = 2.4 eV on Ni)", "starting_structure": "a calculated one from the Alexandria database"}, "values": {"magnetic_order": "antiferromagnetic", "kind_of_order_is_decided_in_this_method": true, "net_moment_μB_per_formula_unit": 0.0, "site_moments_μB": {"Ni1": [1.79, -1.79], "Ni2": [1.75, -1.75], "Ni3": [1.74, -1.74], "Ni4": [1.75, -1.75], "Ni5": [1.75, -1.75], "Ni6": [1.82, -1.82], "O": [0.81, -0.81], "F3": [0.04, -0.04], "F7": [0.11, -0.11], "F9": [0.04, -0.04]}, "list_of_orders": [{"order": "the ground state's order (spins opposed in none of the Ni1–Ni1 pairs at 3.07 Å, all of the Ni2–Ni4 pairs at 3.64 Å, all of the Ni2–Ni5 pairs at 3.64 Å, all of the Ni3–Ni5 pairs at 3.64 Å and all of the Ni1–Ni4 pairs at 3.65 Å)", "energy_meV_per_magnetic_atom": -18.5}, {"order": "spins opposed in none of the Ni1–Ni1 pairs at 3.07 Å, all of the Ni2–Ni4 pairs at 3.64 Å, all of the Ni2–Ni5 pairs at 3.64 Å, none of the Ni3–Ni5 pairs at 3.64 Å and all of the Ni1–Ni4 pairs at 3.65 Å", "energy_meV_per_magnetic_atom": -15.4}, {"order": "spins opposed in none of the Ni1–Ni1 pairs at 3.07 Å, none of the Ni2–Ni4 pairs at 3.64 Å, all of the Ni2–Ni5 pairs at 3.64 Å, all of the Ni3–Ni5 pairs at 3.64 Å and all of the Ni1–Ni4 pairs at 3.65 Å", "energy_meV_per_magnetic_atom": -15.4}, {"order": "parallel spins", "energy_meV_per_magnetic_atom": 0}, {"order": "spins opposed in all of the Ni1–Ni1 pairs at 3.07 Å, half of the Ni2–Ni4 pairs at 3.64 Å, half of the Ni2–Ni5 pairs at 3.64 Å, half of the Ni3–Ni5 pairs at 3.64 Å and half of the Ni1–Ni4 pairs at 3.65 Å", "energy_meV_per_magnetic_atom": 3.5}]}, "ground_state": {"method": "r²SCAN+U", "program": "dft", "energy_above_hull_meV_per_atom": 35}, "notes_on_the_results": {"notes": ["By their coarse meshes of k-points, the list's energies can be several meV off.", "Spins are parallel out to 3.47 Å, and opposed in all of the Ni2–Ni4 pairs at 3.64 Å and in all of the Ni2–Ni5 pairs at 3.64 Å.", "This is the lowest state found from 50 collinear starts. The list's distances and energies, per Ni, are from rougher runs with fewer k-points, on the structure relaxed from parallel spins. With the two compared states relaxed and with the full k-points, this state lies 18.8 meV per Ni below parallel spins. The list leaves out further states, from −15.3 up."]}}